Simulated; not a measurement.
{"formula": "CeVSbO6", "space_group": "P-31c", "property": "relaxed structure and formation energy", "method": {"name": "r²SCAN+U (U = 1 eV on V)", "program": "dft", "known_error": "On oxides and halides with a U in our tests, it missed measured formation enthalpies by 0.03 eV per atom and volumes by 1% on average."}, "notes": ["A learned potential took the relaxation's first steps, and DFT finished it. No distortion of lower symmetry was looked for, except any that an order of spins or orbitals brings, so the crystal may be unstable against one.", "The values with spin–orbit coupling rest on a further run, with no atom moved and the spins started along c. All the others leave it out.", "The hull is built from a list of measured and predicted phases of these elements, in the same method. Most of those were relaxed by a learned potential and then loosely by DFT, which in a few left the potential's cell as it was.", "The energies of the metals with a U, and of O₂, F₂ and Cl₂, each have a shift that is fitted to measured formation enthalpies.", "The formation energy is relative to fcc Ce, V's fitted energy, rhombohedral Sb and O₂'s fitted energy.", "Our list of phases has no other structure of this formula, so none was compared.", "r²SCAN leaves the 4f electron of trivalent Ce at the Fermi level, which can make an insulator a metal. A partly filled 4f shell has several states in r²SCAN, and a calculation can end in one that is up to 0.1 eV per atom above the lowest.", "In our tests on oxides, the gap in r²SCAN with a U missed measured ones by 0.5 eV on average, and was about as often too wide as too narrow.", "r²SCAN+U can choose the wrong magnetic order, or give one to a crystal that really has none."], "caution": "Some of these results are doubtful; see the notes after them.", "structure": {"cell": {"a": 5.198, "c": 9.797}, "sites": [["Ce", "2b", 0, 0, 0], ["V", "2c", "1/3", "2/3", 0.25], ["Sb", "2d", "2/3", "1/3", 0.25], ["O", "12i", 0.0017, 0.3578, 0.6397]], "relaxed_in": "r²SCAN+U (U = 1 eV on V)", "before_relaxation": {"source": "a calculated one from the Alexandria database", "space_group": "P-31c", "cell": {"a": 5.271, "c": 9.814}, "sites": [["Ce", "2b", 0, 0, 0], ["V", "2c", "1/3", "2/3", 0.25], ["Sb", "2d", "2/3", "1/3", 0.25], ["O", "12i", 0.0037, 0.3557, 0.6382]]}}, "values": {"formation_energy_eV_per_atom": -2.604, "energy_above_hull_meV_per_atom": 64, "band_gap_eV": 0.2, "gap_is_direct": false, "least_direct_gap_eV": 0.23, "density_g_per_cm3": 5.92, "volume_Å3_per_atom": 12.74, "magnetic_order": "ferromagnetic", "kind_of_order_is_decided_in_this_method": true, "net_moment_μB_per_formula_unit": 2.0, "formation_energy_with_spin_orbit_eV_per_atom": -2.602, "band_gap_with_spin_orbit_eV": 0.15, "dimensions_of_bonding": 3, "is_polar": false, "nearest_neighbours_Å": {"Sb–O": 1.99, "V–O": 2.0, "Ce–O": 2.31}, "neighbours": {"Ce": "6 O at 2.31 Å [CeO₆ octahedron]", "V": "6 O at 2.00 Å [VO₆ octahedron, angles 82 to 94°]", "Sb": "6 O at 1.99 Å [SbO₆ octahedron, angles 83 to 93°]", "O": "1 Sb at 1.99 Å, 1 V at 2.00 Å (Sb–O–V 98°) and 1 Ce at 2.31 Å"}, "shortest_distances_of_other_pairs_Å": {"V–Sb": 3.0, "Ce–V": 3.87, "Ce–Sb": 3.87}, "lowest_mixture_of_other_formulas": [{"formula": "VSbO4", "space_group": "I4_1md", "share_of_atoms": 0.667, "formation_energy_eV_per_atom": -2.094, "structure_is_from": "the Materials Project"}, {"formula": "CeO2", "space_group": "Fm-3m", "share_of_atoms": 0.333, "formation_energy_eV_per_atom": -3.816, "structure_is_from": "the Materials Project"}], "energy_above_that_mixture_meV_per_atom": 64}, "notes_on_the_results": {"notes": ["Through its 6 O, Ce shares corners with 6 V and 6 Sb. Through its 6 O, V shares edges with 3 Sb, and corners with 6 Ce. Through its 6 O, Sb shares edges with 3 V, and corners with 6 Ce.", "Occupations of the d shells' natural orbitals, out of 1 for each spin, with U = 1 eV on V: V, majority 0.91 × 2, 0.27 × 2, 0.13 and minority 0.23 × 2, 0.10, 0.08 × 2.", "The electrons with a U may settle in several states, and this is the lowest that a search found in this cell.", "The band gap is indirect, from a point near k = (0.33, 0.33, 0.07) to Γ. Both edges of the gap belong to the majority spin. The least direct gap within one spin lies at a point near k = (0.33, 0.33, 0.07). Here k is in the reciprocal axes of the conventional cell.", "Spin–orbit coupling changes the gap by at most a third, and on average narrows the direct gaps by under a third of the least one, so the bands are taken not to be inverted by it."]}, "run_times": {"relaxation_and_ground_state": ["The learned potential PET-OMat, first guess at the structure, which DFT may not use (18 atoms): 13 s on 4 vCPUs (AMD EPYC).", "r²SCAN+U single point, 10 runs (18 atoms): from 24 s (48 k-points, spin-polarised) to 63 s (100 k-points, spin-polarised, light settings) on 4 vCPUs, summing to 6.4 min.", "r²SCAN+U single point, 8 runs (spin-polarised): from 16 s (18 atoms, 196 k-points) to 92 s (36 atoms, 96 k-points) on 16 vCPUs, summing to 5.3 min.", "r²SCAN+U search for the lowest filling of the orbitals, 2 runs (18 atoms, 12 k-points, spin-polarised, light settings): 21 to 57 s each on 4 vCPUs (Intel Xeon).", "r²SCAN+U relaxation, 3 runs (spin-polarised): from 34 s (18 atoms, 108 k-points, 6 steps) to 3.8 min (36 atoms, 48 k-points, 5 steps) on 16 vCPUs, summing to 7.3 min.", "r²SCAN+U single point with band energies, 4 runs (18 atoms, spin-polarised): from 18 s (75 k-points, bands at 18 k-points) to 39 s (192 k-points, bands at 75 k-points) on 16 vCPUs (AMD EPYC), summing to 1.9 min.", "r²SCAN+U+SOC single point with band energies, 2 runs (18 atoms, 75 k-points): 81 s (bands at 18 k-points) and 2.6 min (with a search for the band edges over many further k-points) on 16 vCPUs (AMD EPYC).", "Together these used 5.5 vCPU-hours."]}}